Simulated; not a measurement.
{"material": "amorphous SiO₂/largely crystalline HfO₂ with an oxide layer of 50% Ac and 50% Tl, at 3.6×10¹⁴ cations/cm²", "family": "thinner and thicker dipole layers between amorphous silica and largely crystalline hafnia", "design": {"dopant": "Ac", "codopant": "Tl", "share": 50, "cations": 4}, "added_cations_1e14_per_cm2": {"Ac": 1.81, "Tl": 1.81}, "method": "Learned potentials made this structure. NEP89 quenched the two films, and PET-MAD relaxed them, and then, with every mass set to 25 u, melted the middle of the stack at 5000 K, held it at 3200 K for 4.5 ps, cooled it to 1400 K in 9 ps and then to 100 K, and relaxed it. r²SCAN at 500 eV (PAW, Γ point, dipole correction) then relaxed it for up to 12 steps, towards 0.12 eV/Å. Atoms tagged 0 stayed where the potentials put them, and those tagged 2 moved as one body. The undoped stacks' and crystalline oxides' values were calculated beforehand in the DFT code, with the same PAW files. A threshold shift is the vacuum step of a blank, which is the same stack with a layer of HfO₂, less this stack's. The blank's layer has as many cations as this one. What HSE06 adds to the blank is taken from a blank with eight. No cell was tested for whether bonds still join the silica to the hafnia.", "check_against_measurements": "At this dose the method failed its check. With La, Al and Y, mean shifts from the blank were 0.165 V off, where predicting no shift gives 0.166, though the three came out in the measured order. From the stack with no layer, which wasn't the check's zero, they were 0.05 V off. The measured values were interpolated or scaled from other doses, and the other elements and quantities are unchecked at this one. No measured shift was compared for Ac. No measured shift was compared for Tl.", "limits": "There is no silicon channel, gate metal or fixed charge, and the layer was put at the interface by hand. The potentials have no explicit long-range electrostatics. PET-MAD's energies favour large dipoles more than r²SCAN's do, so it probably exaggerates differences between layers. The slab's free faces can set its gap. The melt's height is fixed by an assumed volume for each oxide, which the added thickness mostly repeats.", "note": "This is one small glass. Its step scatters from glass to glass by 0.6 to 1.2 V, depending on the layer, so only the mean of many is a prediction. A state's shares are as the DFT code divides it among the atoms, and another division would give other shares.", "zero_of_the_shifts": "The blank only adds HfO₂ to HfO₂, which should shift nothing, yet its vacuum step lies 0.21 ± 0.05 V from that of the stack with no layer, for an unknown cause. So the zero of these shifts is unsure by about that much, and those from the blank were mostly more negative than the measured ones.", "threshold_shift_of_all_cells_V": {"mean": -0.551, "standard_error": 0.073, "cells": 127, "mean_from_the_stack_with_no_layer": -0.332}, "r2SCAN": {"vacuum_step_hafnia_less_silica_eV": 0.317, "slab_gap_eV": 3.357, "highest_filled_state_shares": {"O": 0.94, "Si": 0.0, "Hf": 0.05, "Tl": 0.0, "Ac": 0.0}, "lowest_empty_state_shares": {"O": 0.66, "Si": 0.31, "Hf": 0.0, "Tl": 0.03, "Ac": 0.0}, "threshold_shift_V": -1.984, "largest_force_left_eV_per_angstrom": 0.086, "dopants": {"Ac": {"effective_coordination_number": 4.48, "oxygen_bond_angstrom": 2.469, "share_of_its_oxygens_on_Si": 0.3, "share_of_its_oxygens_on_Hf": 0.7}, "Tl": {"effective_coordination_number": 3.73, "oxygen_bond_angstrom": 2.669, "share_of_its_oxygens_on_Si": 0.78, "share_of_its_oxygens_on_Hf": 0.33}}, "Si_O_Si_bridges": 45, "oxygens_on_one_Si": 6, "O_O_bonds": 0}, "structure_from_the_learned_potentials": {"cell_angstrom": [10.5, 10.5, 28.0], "elements": "O O O Si O O Si O O Si Si Si O O Si Si O Si O Si O Si Si Si O O Si O Si O O O Si Si O O Si O O Si O O Si O O O O O O O O O O Si O Si Si O O Si O O O O O O O O Si O O O O O O O Hf Hf Hf Hf Hf Hf O Hf O Hf O O O O Hf O Hf O O O Hf O O Hf O O O O O O Hf Hf O O O O Hf Hf O O O O O O O O O O Hf O O O O O Hf Hf Hf Hf O Hf O Hf O O O O O Hf O Tl Ac O Ac O O Tl", "tags": "10010000100000111011110111110010001010000100001011110011000110000111010121122221211111121222112222112211111121212121211121222121221122221212122111111111", "positions_angstrom": [[1.307, 0.129, 12.757], [1.394, 6.51, 7.447], [8.62, 4.161, 5.19], [10.29, 5.76, 10.358], [8.257, 10.079, 8.729], [5.277, 7.773, 5.662], [3.845, 8.242, 6.229], [9.301, 0.424, 6.628], [5.067, 8.144, 10.349], [4.896, 7.31, 8.94], [1.675, 0.043, 8.815], [8.517, 4.153, 8.318], [9.757, 8.275, 7.361], [2.667, 0.768, 7.778], [8.264, 10.049, 10.391], [6.057, 1.756, 10.832], [4.554, 1.627, 10.115], [6.628, 7.547, 6.515], [4.029, 5.969, 9.499], [2.603, 0.399, 11.831], [4.293, 3.619, 14.014], [9.034, 7.734, 12.224], [4.367, 3.67, 6.232], [4.246, 8.192, 11.81], [9.566, 0.176, 11.166], [9.71, 6.303, 11.788], [7.784, 6.617, 14.876], [10.213, 8.7, 12.8], [2.022, 5.938, 6.064], [6.277, 7.185, 8.082], [8.226, 8.514, 11.014], [3.202, 4.806, 6.098], [3.911, 0.792, 6.768], [8.727, 9.536, 7.279], [6.538, 2.742, 9.579], [3.847, 7.892, 7.833], [10.195, 10.379, 12.673], [3.892, 2.138, 5.81], [4.679, 3.568, 7.822], [0.535, 7.675, 8.168], [0.061, 2.708, 6.358], [5.716, 2.564, 12.192], [7.195, 4.681, 5.86], [7.486, 8.92, 6.448], [1.434, 8.998, 8.411], [0.747, 5.16, 5.348], [9.19, 6.555, 15.699], [3.81, 9.864, 5.987], [10.427, 7.13, 9.531], [6.97, 0.434, 10.91], [5.044, 7.959, 13.175], [3.137, 1.837, 12.334], [7.202, 4.192, 7.398], [10.064, 4.243, 6.009], [8.033, 7.403, 13.422], [3.001, 5.621, 10.761], [5.148, 2.332, 8.75], [7.341, 6.294, 5.799], [0.371, 0.977, 8.614], [4.13, 3.107, 12.534], [2.129, 0.272, 10.312], [2.702, 7.331, 5.475], [9.688, 4.899, 7.461], [8.979, 2.593, 8.434], [5.714, 4.137, 5.382], [1.384, 5.253, 10.488], [3.659, 4.319, 11.504], [9.021, 4.832, 9.79], [9.943, 1.676, 7.483], [3.074, 7.0, 11.676], [5.21, 1.019, 7.764], [3.633, 9.678, 12.025], [9.966, 0.848, 22.81], [0.958, 9.419, 17.013], [10.049, 9.622, 19.174], [1.216, 3.241, 20.794], [2.969, 4.658, 21.276], [1.216, 1.995, 22.382], [8.222, 7.24, 22.385], [2.938, 5.611, 17.241], [6.468, 4.659, 21.275], [9.973, 5.498, 17.339], [8.37, 4.257, 17.052], [8.14, 3.06, 18.648], [10.008, 4.401, 19.126], [2.998, 0.331, 17.285], [8.273, 9.502, 17.253], [8.228, 8.489, 20.803], [2.978, 1.856, 18.806], [1.218, 5.768, 20.995], [9.969, 9.904, 21.288], [1.22, 8.49, 20.802], [1.255, 2.956, 18.65], [2.931, 4.397, 19.107], [9.972, 8.536, 22.765], [2.968, 8.538, 22.758], [8.218, 1.993, 22.38], [2.966, 3.291, 22.75], [6.506, 7.08, 18.605], [8.114, 8.214, 18.758], [9.967, 3.289, 22.756], [4.717, 0.52, 20.992], [4.692, 1.484, 16.975], [4.864, 9.27, 17.228], [9.949, 1.865, 18.891], [2.839, 9.628, 18.995], [4.859, 8.103, 18.805], [5.089, 8.687, 15.167], [4.719, 5.772, 20.987], [4.556, 4.306, 17.043], [6.465, 3.29, 22.746], [6.586, 7.409, 15.605], [2.966, 9.906, 21.284], [6.531, 0.25, 17.278], [2.972, 6.096, 22.804], [6.454, 4.244, 19.208], [8.22, 0.516, 20.996], [1.218, 4.316, 17.073], [1.193, 1.439, 17.031], [6.455, 1.836, 18.663], [2.967, 0.85, 22.806], [3.174, 9.788, 15.398], [1.215, 0.518, 20.997], [4.715, 3.246, 20.792], [6.467, 9.907, 21.284], [3.52, 6.941, 15.767], [6.469, 6.096, 22.803], [9.793, 7.076, 18.645], [8.223, 3.241, 20.794], [8.22, 5.769, 20.992], [9.901, 0.381, 17.54], [4.728, 3.03, 18.67], [4.716, 1.996, 22.376], [4.721, 7.242, 22.382], [9.968, 6.094, 22.808], [9.969, 4.656, 21.28], [8.244, 1.53, 16.944], [1.219, 7.241, 22.386], [3.107, 7.061, 18.654], [6.47, 8.538, 22.756], [6.169, 10.324, 15.313], [4.719, 8.494, 20.8], [6.465, 0.849, 22.804], [1.178, 8.209, 18.628], [9.538, 0.582, 13.914], [6.56, 5.551, 12.015], [1.57, 8.183, 14.991], [7.262, 5.146, 14.388], [6.121, 3.425, 15.472], [6.472, 9.641, 19.175], [1.168, 6.813, 17.013], [10.486, 2.607, 14.702]]}, "structure_after_r2SCAN": {"cell_angstrom": [10.5, 10.5, 28.0], "elements": "O O O Si O O Si O O Si Si Si O O Si Si O Si O Si O Si Si Si O O Si O Si O O O Si Si O O Si O O Si O O Si O O O O O O O O O O Si O Si Si O O Si O O O O O O O O Si O O O O O O O Hf Hf Hf Hf Hf Hf O Hf O Hf O O O O Hf O Hf O O O Hf O O Hf O O O O O O Hf Hf O O O O Hf Hf O O O O O O O O O O Hf O O O O O Hf Hf Hf Hf O Hf O Hf O O O O O Hf O Tl Ac O Ac O O Tl", "tags": "10010000100000111011110111110010001010000100001011110011000110000111010121122221211111121222112222112211111121212121211121222121221122221212122111111111", "positions_angstrom": [[1.196, 0.053, 12.704], [1.394, 6.51, 7.447], [8.62, 4.161, 5.19], [10.264, 5.745, 10.328], [8.257, 10.079, 8.729], [5.277, 7.773, 5.662], [3.845, 8.242, 6.229], [9.301, 0.424, 6.628], [5.004, 8.183, 10.296], [4.896, 7.31, 8.94], [1.675, 0.043, 8.815], [8.517, 4.153, 8.318], [9.757, 8.275, 7.361], [2.667, 0.768, 7.778], [8.199, 10.022, 10.387], [5.99, 1.713, 10.834], [4.498, 1.637, 10.084], [6.628, 7.547, 6.515], [4.033, 5.945, 9.44], [2.525, 0.308, 11.845], [4.097, 3.628, 13.918], [8.922, 7.68, 12.161], [4.367, 3.67, 6.232], [4.146, 8.112, 11.716], [9.449, 0.17, 11.211], [9.718, 6.295, 11.759], [7.641, 6.369, 14.664], [10.037, 8.669, 12.805], [2.022, 5.938, 6.064], [6.277, 7.185, 8.082], [8.167, 8.464, 10.923], [3.202, 4.806, 6.098], [3.911, 0.792, 6.768], [8.727, 9.536, 7.279], [6.529, 2.7, 9.596], [3.847, 7.892, 7.833], [10.074, 10.343, 12.72], [3.892, 2.138, 5.81], [4.679, 3.568, 7.822], [0.535, 7.675, 8.168], [0.061, 2.708, 6.358], [5.619, 2.502, 12.197], [7.195, 4.681, 5.86], [7.486, 8.92, 6.448], [1.434, 8.998, 8.411], [0.747, 5.16, 5.348], [9.076, 6.27, 15.423], [3.81, 9.864, 5.987], [10.412, 7.122, 9.514], [6.869, 0.37, 10.882], [4.984, 7.697, 12.986], [3.066, 1.75, 12.305], [7.202, 4.192, 7.398], [10.064, 4.243, 6.009], [7.857, 7.275, 13.264], [2.949, 5.561, 10.648], [5.148, 2.332, 8.75], [7.341, 6.294, 5.799], [0.371, 0.977, 8.614], [4.007, 3.066, 12.465], [2.124, 0.224, 10.304], [2.702, 7.331, 5.475], [9.688, 4.899, 7.461], [8.979, 2.593, 8.434], [5.714, 4.137, 5.382], [1.333, 5.186, 10.384], [3.576, 4.232, 11.362], [8.974, 4.839, 9.774], [9.943, 1.676, 7.483], [2.946, 6.962, 11.52], [5.21, 1.019, 7.764], [3.553, 9.581, 12.03], [9.788, 0.456, 22.478], [0.801, 9.067, 16.705], [9.871, 9.264, 18.823], [1.039, 2.849, 20.462], [2.791, 4.266, 20.944], [1.039, 1.604, 22.05], [8.045, 6.848, 22.053], [2.808, 5.23, 16.954], [6.291, 4.267, 20.943], [9.813, 5.14, 17.046], [8.194, 3.93, 16.716], [7.961, 2.698, 18.33], [9.83, 4.02, 18.79], [2.858, -0.047, 16.982], [8.113, 9.167, 16.911], [8.05, 8.098, 20.471], [2.795, 1.464, 18.493], [1.04, 5.377, 20.663], [9.792, 9.512, 20.956], [1.042, 8.098, 20.47], [1.091, 2.571, 18.322], [2.737, 4.011, 18.778], [9.795, 8.145, 22.433], [2.79, 8.146, 22.426], [8.04, 1.601, 22.048], [2.788, 2.899, 22.418], [6.354, 6.714, 18.285], [7.951, 7.868, 18.42], [9.789, 2.897, 22.424], [4.54, 0.128, 20.659], [4.533, 1.149, 16.683], [4.66, 8.967, 16.98], [9.792, 1.489, 18.533], [2.648, 9.243, 18.686], [4.705, 7.709, 18.499], [4.922, 8.367, 14.969], [4.542, 5.381, 20.655], [4.416, 3.954, 16.766], [6.288, 2.898, 22.414], [6.44, 7.094, 15.438], [2.788, 9.515, 20.952], [6.365, -0.08, 17.006], [2.795, 5.704, 22.472], [6.293, 3.873, 18.867], [8.042, 0.124, 20.664], [1.05, 3.939, 16.73], [1.048, 1.104, 16.663], [6.273, 1.46, 18.415], [2.79, 0.458, 22.474], [3.022, 9.439, 15.095], [1.038, 0.126, 20.665], [4.538, 2.854, 20.46], [6.29, 9.515, 20.952], [3.414, 6.624, 15.54], [6.292, 5.704, 22.471], [9.614, 6.711, 18.329], [8.046, 2.849, 20.462], [8.043, 5.377, 20.66], [9.722, 0.041, 17.162], [4.558, 2.646, 18.348], [4.539, 1.604, 22.044], [4.543, 6.85, 22.05], [9.791, 5.702, 22.476], [9.792, 4.264, 20.948], [8.021, 1.216, 16.676], [1.042, 6.849, 22.054], [2.968, 6.672, 18.366], [6.293, 8.146, 22.424], [6.006, 9.99, 15.042], [4.541, 8.103, 20.468], [6.288, 0.458, 22.472], [1.006, 7.854, 18.324], [9.498, 0.559, 13.985], [6.432, 5.479, 11.842], [1.394, 7.778, 14.751], [7.16, 4.929, 14.056], [6.106, 3.125, 15.217], [6.32, 9.26, 18.85], [1.026, 6.43, 16.745], [11.12, 2.429, 14.477]]}, "run_times": ["melt and quench of 2 cells with the learned potential PET-MAD, 64 runs (152 atoms): 2,760 to 8,044 s each on 4 vCPUs (AMD EPYC).", "r²SCAN relaxation, 127 runs (152 atoms): 263 to 1,882 s each on 16 vCPUs (AMD EPYC, Intel Xeon).", "HSE06 single point, 4 runs (152 atoms): 665 to 1,235 s each on 16 vCPUs (AMD EPYC, Intel Xeon)."]}